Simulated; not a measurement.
{"formula": "Na3Rh3TiS8", "space_group": "R-3m", "property": "refractive index and optical absorption", "method": {"name": "r²SCAN by independent particles, moved to HSE06's gap, without excitons, local fields, phonons or spin–orbit coupling", "program": "dft"}, "notes": ["The onsets share the error of HSE06's gap. In our tests on 13 compounds of Ru, Rh or Os without moments, to which it gave under 2.3 eV, HSE06's gap was always wider than the measured one, by 0.35 eV on average.", "Coordinates of k are in the reciprocal axes of the conventional cell."], "caution": "Some of these results are doubtful; see the notes after them.", "structure": {"cell": {"a": 7.063, "c": 19.602}, "sites": [["Na", "9d", 0.5, 0, 0.5], ["Rh", "9e", 0.5, 0, 0], ["Ti", "3a", 0, 0, 0], ["S", "6c", 0, 0, 0.2709], ["S", "18h", 0.1636, 0.8364, 0.5999]], "relaxed_in": "r²SCAN", "starting_structure": "a calculated one from the Alexandria database"}, "values": {"refractive_index_at_long_wavelengths": 2.93, "electronic_permittivity": 8.58, "refractive_index_at_589_nm": 4.09, "refractive_index_at_589_nm_by_polarisation": {"across c": 4.6, "along c": 2.81}, "birefringence_at_long_wavelengths": 0.605, "birefringence_at_589_nm": 1.796, "abbe_number": null, "onset_of_direct_absorption_at_1_per_μm_eV": 2.01, "onset_above_band_gap_eV": 0.23, "onset_of_direct_absorption_at_10_per_μm_eV": 2.08, "direct_absorption_at_589_nm_per_μm": 13, "efficiency_of_an_ideal_solar_cell_0.5_μm_thick_by_direct_absorption_percent": 20.6}, "ground_state": {"method": "r²SCAN", "program": "dft", "energy_above_hull_meV_per_atom": 35, "magnetic_order": "none"}, "notes_on_the_results": {"notes": ["The shift to HSE06's gap, of 1.05 eV, is probably set by d or f levels. It would then be false for the other transitions, and this spectrum far from the real one.", "Every transition is moved up by 1.05 eV, which makes the least direct gap 1.78 eV, as in HSE06. That is also its band gap.", "The transition across r²SCAN's least direct gap, at the zone-boundary point k = (0, 0.5, 1), is forbidden or nearly so: its Kane energy 2|p|²/m is under 0.01 eV. The first transition at that point whose mean Kane energy is 1 eV or more lies 1.91 eV higher.", "The polarisations' onsets lie close together: their spread, from where one reaches 1 per μm to where all do, is 0.04 eV.", "Up to 9 eV, the mean ε₂, smoothed by 0.1 eV, has peaks of 6.2 at 2.3 eV, 12 at 4.3 eV and 7.8 at 5.7 eV.", "Light of 589 nm lies above the direct gap, so the index there is the real part of a complex one, which we haven't tested and which can change fast with the wavelength. The mean index doesn't rise from 656 nm to 486, where it is 3.50 and 2.95, so it has no Abbe number.", "Sunlight (AM1.5G) offers 20.2 mA/cm² above the band gap of 1.78 eV, of which a film 500 nm thick on a mirror, with no reflection at its front, absorbs 15.2. With only the radiative loss of a perfect absorber with that gap, a film's efficiency would be 20.6%. That is as uncertain as the absorption near the edge.", "The shift exceeds the gap that it corrects, so the strength of the absorption near the edge is uncertain.", "The remaining notes are on the crystal's structure and ground state.", "At its size, the gap in r²SCAN is typically 20 to 40% too narrow, by our tests, and can be under half the real one."], "on_the_method": {"known_error": "In our test on pyrite, in which so large a shift was set by d levels, this method put the edge of absorption over 1 eV too high."}}, "run_times": {"this_property": ["HSE06 single point with band energies (15 atoms, 4×4×4 k-mesh, bands at 1 k-point): 35 s on 16 vCPUs (Intel Xeon).", "r²SCAN single point with independent-particle optics (15 atoms, 5×5×5 k-mesh, 145 bands, k·p interpolation between the k-points): 79 s on 4 vCPUs (Intel Xeon).", "r²SCAN single point with independent-particle optics (15 atoms, 5×5×5 k-mesh, 1 k-point for the optics, 41 empty bands): 28 s on 4 vCPUs (Intel Xeon).", "Together these used 16 vCPU-minutes."]}}